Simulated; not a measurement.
{"formula": "InBr3", "space_group": "R-3", "property": "point defect", "of": {"defect": "Br vacancy"}, "method": {"name": "DD-RSH-CAM supercell at one k-point, with the atoms held where r²SCAN+rVV10 left them after a search in PBEsol, and corrected for its size", "program": "VASP 6.6.1, with our DFT code for the band gap and the permittivities, and pydefect 0.10.1 for the correction", "known_error": "Seven anion vacancies' levels were 0.2 eV from measured ones on average."}, "notes": ["Charges from +1 to −3 were calculated, in a supercell of 48 atoms whose images lie 12.0 Å apart. There, at one mean-value k-point, away from Γ, VASP relaxed 13 defect structures with PBEsol, and then, with r²SCAN+rVV10, the best at each charge that the defect held. A relaxation stops, often at its first step in the second functional, once it is predicted to gain under 4 meV more in the first or 8 meV in the second, and that gain is counted. One that runs out of steps may have up to 50 meV left. The size correction (after Kumagai and Oba) uses a static permittivity of 4.3 to 8.5 by axis.", "A charge more negative than −1 would be unusual for this defect, and isn't counted.", "The remaining notes are on the crystal's structure and ground state.", "The gap of a halide in r²SCAN+rVV10 is typically 25 to 35% too narrow, by our tests."], "caution": "Some of these results are doubtful; see the notes after them.", "structure": {"cell": {"a": 6.721, "c": 18.9}, "sites": [["In", "6c", 0, 0, 0.1662], ["Br", "18f", 0.0011, 0.3467, 0.418]], "relaxed_in": "r²SCAN+rVV10", "starting_structure": "a calculated one from the Open Quantum Materials Database"}, "values": {"host_band_gap_eV": 5.09, "stable_charges": [1, -1], "further_charges_may_be_stable": true, "transition_levels": [{"charges": "+1/-1", "above_valence_band_eV": 3.69, "below_conduction_band_eV": 1.4}]}, "ground_state": {"method": "r²SCAN+rVV10", "program": "our DFT code", "energy_above_hull_meV_per_atom": 0, "magnetic_order": "none"}, "notes_on_the_results": {"notes": ["VASP then ran DD-RSH-CAM on five of the defect's structures and on the perfect cell, with the atoms held. Those are the states that were stable in r²SCAN or might become so, and the hybrid hasn't tested any other charge. The valence-band top is the perfect cell's highest level, moved by r²SCAN's step from its k-point to the true top, and the gap of 5.1 eV is DD-RSH-CAM's by our DFT code. DD-RSH-CAM's share of exact exchange falls from 100% at short range to 26% at long range, which is the inverse of the crystal's electronic permittivity, and is half way between at 0.4 Å.", "As the Fermi level rises through the gap, the defect's charge seems to go from +1 to −1, then −2. (+1/−1) lies 3.69 eV above the valence-band top and 1.40 eV below the conduction-band bottom. It takes more than one electron at once (negative U), and there the charge 0 lies 0.15 eV higher. (−1/−2) isn't settled, and came out 4.94 eV above the valence-band top and 0.15 eV below the conduction-band bottom.", "Counting from the valence-band top, the study from r²SCAN+rVV10's energies, in HSE06's gap of 3.8 eV, has (+1/−1) at 2.76 eV. That puts (+1/−1) 1.05 eV below HSE06's conduction-band bottom.", "At a charge of +1, its 2 nearest In (at first 2.69 Å away) move about 0.4 Å outwards. At a charge of −1, its 2 nearest In (at first 2.69 Å away) move about 0.35 Å inwards. At a charge of −2, with one unpaired electron and 61% of the atoms' spin on two In, its 2 nearest In (at first 2.69 Å away) move about 0.35 Å inwards.", "That near the conduction-band bottom, and at so high a charge, (−1/−2) may not lie in the gap at all, given the error of the correction for the cell's size. At a charge of −2 the defect has more electrons than its kind usually holds. The extra electrons may be trapped on the host's atoms beside it, and no run shows whether they would be lower if trapped far away."]}, "run_times": {"this_property": ["Our DFT code, r²SCAN DFPT permittivity and Born charges with their ground state (8 atoms, 50 k-points, further k-points of its own for the field's response): 15 s on 16 vCPUs (Intel Xeon).", "Our DFT code, RPA@r²SCAN dielectric matrix at one q-point with its ground state (8 atoms, 4 k-points, 1,028 empty bands, 150 eV screening cutoff): 24 s on 16 vCPUs (Intel Xeon).", "Our DFT code, DD-RSH-CAM single point (8 atoms, 25 k-points): 22 s on 16 vCPUs (Intel Xeon).", "Our DFT code, DD-RSH-CAM's screened stand-in single point with band energies (8 atoms, 25 k-points, bands at 5 k-points): 59 s on 16 vCPUs (Intel Xeon).", "Our DFT code, r²SCAN single point, 2 runs (8 atoms): 6 s (50 k-points) and 9 s (196 k-points) on 4 vCPUs (Intel Xeon).", "Our DFT code, r²SCAN single point with band energies, 4 runs (8 atoms): from 6 s (50 k-points, bands at 18 k-points) to 8 s (50 k-points, bands at 41 k-points) on 4 vCPUs (Intel Xeon), summing to 27 s.", "Our DFT code, HSE06 single point with band energies (8 atoms, 25 k-points, bands at 5 k-points): 52 s on 16 vCPUs (Intel Xeon).", "Our DFT code, r²SCAN DFPT Γ-point phonons, permittivity and Born charges with their ground state (8 atoms, 50 k-points, further k-points of its own for the field's response): 34 s on 16 vCPUs (Intel Xeon).", "pydefect, finite-size charge corrections, 18 runs: 2 to 3 s each on 4 vCPUs, summing to 42 s.", "Its runs, timed or not, include those on the perfect crystal, and the semilocal search for the defect's structures."]}}